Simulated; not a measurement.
{"title": "Selective deposition: a molecule's loss from a full layer of nPrCOOH [butanoic acid] on amorphous Si₃N₄ with 4.3 NH₂ and 4.3 NH per nm², by H₂O [water]", "notation": "A star marks what is bound to the surface. Where an atom or a bond is called the face's, it may be the layer's.", "scope": "Only a few sorts of loss were searched, and “the by-product” is whatever leaves the layer. No other isomer of what leaves was searched.", "series": [{"series": "Selective deposition: a molecule's loss from a layer of nPrCOOH [butanoic acid] on each surface, by H₂O [water]", "what_changes": "the surface"}, {"series": "Selective deposition: a molecule's loss from a layer of each inhibitor on amorphous Si₃N₄ with 4.3 NH₂ and 4.3 NH per nm², by H₂O [water]", "what_changes": "the inhibitor"}, {"series": "Selective deposition: a molecule's loss from a layer of nPrCOOH [butanoic acid] on amorphous Si₃N₄ with 4.3 NH₂ and 4.3 NH per nm², by each co-reactant", "what_changes": "the co-reactant"}], "method": {"slab": "The slab was cut from a glass that learned NEP potentials quenched from the melt, and that r²SCAN+rVV10 relaxed to zero stress. Its lower part is held, and the cut bonds there are capped with H. The learned PET-MAD-S 1.6 annealed both the glass and the slab's top, and r²SCAN+rVV10 then chose among several forms. It carries a layer of C₄H₇O₂ from nPrCOOH, held by O–Si bonds, in place of some of the face's NH₂ (nPrCOOH + NH₂* → C₄H₇O₂* + NH₃), with 5 in the cell, or 4.3 per nm². Learned potentials proposed that packing, and it's full by our own criterion. For each sort of loss up to three molecules were tried, from the half that the potential finds better held (or the nearest pairs, for a disulfide), and the easiest is given. A weaker one may go sooner, and the last ones later. For this record DFT relaxed all but the 39 held atoms of the slab's 155 (Si₃₁C₂₀H₅₃N₄₁O₁₀), in a periodic cell of 10.73 by 10.87 Å at 87° (1.16 nm²) that is 30 Å high.", "dft": "Plane-wave PAW DFT, with a cutoff of 540 eV (around which the plane waves fade out), the Γ point alone, Gaussian smearing of 0.01 eV and a dipole correction. Each gas is one molecule in a box, at the same cutoff. Structures were converged on r²SCAN+rVV10's own forces, to 0.03 eV/Å unless a doubt says otherwise, by our optimiser, in which a learned potential only chooses the next point. Each energy is then a single point with a search for lower electronic states, magnetic ones included. The values in HSE06-D3(BJ), optB88-vdW, rev-vdW-DF2 and ωB97M-V are such single points on r²SCAN+rVV10's structures, and not those methods' own minima or saddles.", "search_for_poses": "The bound state is the lowest unreacted one that the searches for reactions met, so only places near the reacting sites were tried.", "search_for_reactions": "The sorts of reaction were chosen by rule, from the molecule's groups and the face's sites. Each was searched with the potential PET-MAD (PET-MAD-S 1.6, learned from r²SCAN without spin), with D3(BJ) added, from many docked starts at a few sites of each kind, by climbing from half-made bonds and by driving them. DFT followed the likeliest paths of the likeliest sorts, going by their tops and by how firmly their products are held. A product is its own path's, and a lower one may lie at another site. A saddle has a negative curvature in DFT, and was followed down on both sides. No barrier was searched for between the gas, the bound state and a path's own start. A lower path, or another reaction altogether, may exist.", "warnings": "The optimiser's points go through the program's interface for dynamics, which can warn of a trajectory's energy whenever the search jumps to an unrelated structure. A real change of electronic state at a given structure shows against its single point, and is then listed as a doubt.", "states": "All of these are r²SCAN+rVV10's, unless a key names another method. An atom's number is its place in the cell, and a bonded neighbour is any atom within about 1.3 times the sum of the covalent radii, which at a saddle can be a mere contact. Energies count from the surface before the step, with any arriving gas far away. An imaginary wavenumber is from DFT's curvature along a direction that the optimiser's model gave, so its size is a lower limit. A slab's gap and edges are those of the whole thin slab at its k-points, surface states and underside included, so they aren't the material's own. Where a molecule has no bound empty level, its LUMO is a state of its box. The dipole is the whole cell's, and is positive where its positive end is on top. Positions are those of the molecule and the atoms that hold it, with the vacuum along +z."}, "known_errors": ["This method's transition states missed our check against measurements: r²SCAN+rVV10 put 18 of 19, mostly of small molecules on silicon and metals, lower against the gas than experiments do, and was off by 0.38 eV on average (76% of their mean size, or 3.7 decades in a rate at 250 °C), and rev-vdW-DF2 by 0.30 eV (59%). A second check judged r²SCAN+rVV10's mean errors by pass marks that we fixed beforehand. Its measurements are mostly of small molecules, and its desorptions mostly of weakly bound ones, near 200 K. The 55 free-energy barriers to desorption from metals were 22% off, mostly too high, which passes, but is no better than guessing one value for all (rev-vdW-DF2 was 30% off, mostly too low, and misses). Without Au and Ag r²SCAN+rVV10's error is 32%, which would miss. The 31 on bare oxides and graphite were 18% off, which passes (rev-vdW-DF2 was 29% off, and misses). The 20 prefactors of desorption were 1.5 decades off, mostly too high, which only just passes, but is no better than guessing one value for all. The 16 free-energy barriers to a first reaction on metals were 26% off, mostly too low, which misses (rev-vdW-DF2 was 26% off, mostly too low, and misses). The 14 free-energy barriers to a layer's decomposition on metals were 51% off, mostly too high, which misses, and is no better than guessing one value for all (rev-vdW-DF2 was 50% off, and misses). The worst was four times too high, in a perfect layer that left its fragments no free site, and 3 more layers gave no value. The 10 chances that a precursor reacts at a collision were 4.2 decades off, too high in 8, which misses, and is no better than guessing one value for all (rev-vdW-DF2 was 4.0 decades off, too high in 8, and misses). About half of those references are our estimates from the dose that saturates a face, whereas the calculation is for its best site. The 12 chances that H₂ or CH₄ reacts at a collision with a metal were 1.6 decades off, too high in 12, which passes (rev-vdW-DF2 was 1.0 decades off, too high in 10, and passes). The 43 full layers' densities were 27% off, which misses. On metals the outcome was right for 42 of 43 molecules that react on heating, and 18 of 27 that leave whole, which misses. Another 5 of its slowest cases hadn't ended. No rate was checked for a precursor of Mo, Ru or Hf, on a native oxide, or for any precursor on a layer.", "Outside the rates, energies are electronic ones, extrapolated to no smearing, with no zero-point, thermal or entropy terms and no spin–orbit coupling. They hold for this slab and coverage, and the slab's size wasn't varied for this case.", "The layer is one small, perfect patch, and its neighbours' rearranging adds noise to every energy. A molecule beside a gap, a step or an earlier loss may go much sooner. One that has made further bonds to the face or to its neighbours, which this layer leaves out, may go much later.", "These are calculated steps on ideal slabs, and no forecast of whether or where a film grows, even where the methods agree. A rule that we built on such steps called 22 of 50 published cases of selective deposition rightly (44%), where always saying “no selectivity” gets 25.", "The Si₃N₄ slab isn't in its lowest form. The values here count from the slab as it was prepared, unless they say otherwise."], "doubts": ["This is one patch of 1.2 nm² of one glass, whose sites differ from each other and from other patches'. Its top has tetrahedra that share an edge, which may be unusually reactive.", "Some of these results are doubtful; see the notes after them."], "binding": {"value": {"quantity": "adsorption energy, which is negative where it binds. With its sign turned it's the barrier to desorption, if none lies in the way of adsorption", "eV": {"r²SCAN+rVV10": -0.7, "HSE06-D3(BJ)": -0.65, "optB88-vdW": -0.63, "rev-vdW-DF2": -0.61, "ωB97M-V": -0.63}, "agreement": "The slab's 5 methods with dispersion agree on the sign, and span 0.09 eV, or 13% of r²SCAN+rVV10's value."}, "held_by": "1 hydrogen bond between its O and the face's H, 1 hydrogen bond between its H and the face's N and 1 hydrogen bond between its H and the face's O", "shortest_distances_Å": {"its O to the face's H": 1.97, "its H to the face's N": 2.11, "its H to the face's O": 2.21}, "states": {"the surface alone": {"bonded_neighbours_Å": {"N72": "H90 1.01, Si69 1.73, Si59 1.74", "H87": "N68 1.01"}, "bader_charges_e": {"N72": -1.97, "H87": 0.42}, "gap_eV": {"r²SCAN+rVV10": 3.96, "HSE06-D3(BJ)": 4.95}, "band_edges_from_the_vacuum_eV": {"r²SCAN+rVV10": {"highest_filled": -5.12, "lowest_empty": -1.17}, "HSE06-D3(BJ)": {"highest_filled": -5.76, "lowest_empty": -0.81}}, "dipole_e_Å": 0.1}, "the free molecule": {"bonded_neighbours_Å": {"O156": "H157 0.96, H158 0.96", "H157": "O156 0.96"}, "bader_charges_e": {"O156": -1.13, "H157": 0.57}, "homo_lumo_gap_eV": {"r²SCAN+rVV10": 7.22, "HSE06-D3(BJ)": 7.97}}, "the bound molecule": {"bonded_neighbours_Å": {"N72": "H90 1.01, Si69 1.75, Si59 1.75", "H87": "N68 1.02", "O156": "H158 0.97, H157 0.97", "H157": "O156 0.97"}, "bader_charges_e": {"N72": -1.96, "H87": 0.49, "O156": -1.2, "H157": 0.6, "sum over the atoms from the gas": -0.02}, "gap_eV": {"r²SCAN+rVV10": 3.94, "HSE06-D3(BJ)": 4.91}, "dipole_e_Å": 0.08}}, "vibrations": {"method": "r²SCAN+rVV10, harmonic, with imaginary wavenumbers written as negative", "moving_atoms": "H4NO", "zero_point_energy_less_the_reactants_eV": 0.1, "wavenumbers_per_cm": [3757, 3611, 3570, 3254, 1639, 1135, 1001, 784, 701, 667, 616, 587, 409, 344, 276, 153, 152, 134]}, "positions_Å": "Si59 -0.08 8.56 12.40; N68 -2.80 11.17 12.86; Si69 2.15 9.35 12.83; N72 0.86 8.79 13.86; H87 -2.46 10.90 13.78; H90 0.94 8.04 14.53; O156 -1.09 10.71 15.19; H157 -0.58 9.94 14.91; H158 -0.57 11.45 14.84"}, "reactions": [{"sort": "the group's replacement by the co-reactant", "equation": "C₄H₇O₂* + H₂O → nPrCOOH + OH*", "reacting_bonds": {"where_the_path's_search_began": "at a Si atom bonded to three N and one O, for the first molecule that was tried", "bonds_to_form": ["H157–O135", "O156–Si71"], "bonds_to_break": ["O156–H157", "O134–Si71"]}, "outcome": "Two saddles were found on the path.", "doubts": ["Some of these results are doubtful; see the notes after them."], "values": [{"quantity": "barrier, from the bound molecule to the highest saddle", "eV": {"r²SCAN+rVV10": 0.93, "HSE06-D3(BJ)": 0.95, "optB88-vdW": 0.9, "rev-vdW-DF2": 0.86, "ωB97M-V": 1.0}, "agreement": "The slab's 5 methods with dispersion span 0.14 eV, or 15% of r²SCAN+rVV10's value."}, {"quantity": "energy of the highest saddle, from the reactants apart", "eV": {"r²SCAN+rVV10": 0.24, "HSE06-D3(BJ)": 0.3, "optB88-vdW": 0.27, "rev-vdW-DF2": 0.26, "ωB97M-V": 0.37}, "agreement": "The slab's 5 methods with dispersion agree on the sign, and span 0.13 eV, or 54% of r²SCAN+rVV10's value."}, {"quantity": "reaction energy with all the products on the surface, from the reactants apart", "eV": {"r²SCAN+rVV10": -0.47, "HSE06-D3(BJ)": -0.47, "optB88-vdW": -0.43, "rev-vdW-DF2": -0.44, "ωB97M-V": -0.34}, "agreement": "The slab's 5 methods with dispersion agree on the sign, and span 0.13 eV, or 28% of r²SCAN+rVV10's value."}, {"quantity": "reaction energy with the by-product in the gas, from the reactants apart", "eV": {"r²SCAN+rVV10": 0.15, "HSE06-D3(BJ)": 0.1, "optB88-vdW": 0.34, "rev-vdW-DF2": 0.09, "ωB97M-V": 0.3}, "agreement": "The slab's 5 methods with dispersion agree on the sign, and span 0.25 eV, or 167% of r²SCAN+rVV10's value."}, {"quantity": "desorption energy of the by-product, which includes the surface's relaxation afterwards, with no barrier searched for", "eV": {"r²SCAN+rVV10": 0.61, "HSE06-D3(BJ)": 0.58, "optB88-vdW": 0.77, "rev-vdW-DF2": 0.53, "ωB97M-V": 0.64}, "agreement": "The slab's 5 methods with dispersion agree on the sign, and span 0.24 eV, or 39% of r²SCAN+rVV10's value."}], "states": [{"state": "the path's start", "is": "a minimum", "energy_eV": -0.18, "lengths_Å": {"H157–O135": 1.78, "O156–Si71": 3.85, "O156–H157": 0.98, "O134–Si71": 1.65}}, {"state": "saddle 1", "is": "a saddle", "energy_eV": 0.24, "lengths_Å": {"H157–O135": 1.53, "O156–Si71": 2.05, "O156–H157": 1.02, "O134–Si71": 1.74}, "angles_deg": {"O156–H157–O135": 153, "H157–O156–Si71": 104, "O134–Si71–O156": 81}, "imaginary_wavenumber_per_cm": 46, "bonded_neighbours_Å": {"Si71": "O134 1.74, O156 2.05, N70 1.78, N66 1.80, N58 1.90", "O134": "C133 1.32, Si71 1.74", "O135": "C133 1.23", "O156": "H158 0.97, H157 1.02, Si71 2.05", "H157": "O156 1.02"}, "bader_charges_e": {"Si71": 3.2, "O134": -1.4, "O135": -1.24, "O156": -1.29, "H157": 0.65}, "gap_eV": {"r²SCAN+rVV10": 3.78, "HSE06-D3(BJ)": 4.83}, "dipole_e_Å": 0.24}, {"state": "intermediate 1", "is": "a minimum", "energy_eV": 0.06, "lengths_Å": {"H157–O135": 1.01, "O156–Si71": 1.72, "O156–H157": 1.56, "O134–Si71": 1.98}}, {"state": "saddle 2", "is": "a saddle", "energy_eV": 0.1, "lengths_Å": {"H157–O135": 0.99, "O156–Si71": 1.69, "O156–H157": 1.71, "O134–Si71": 2.39}, "angles_deg": {"O156–H157–O135": 149, "H157–O156–Si71": 109, "O134–Si71–O156": 72}, "imaginary_wavenumber_per_cm": 60, "bonded_neighbours_Å": {"Si71": "O156 1.69, N70 1.79, N66 1.79, N58 1.81", "O134": "C133 1.22", "O135": "H157 0.99, C133 1.33", "O156": "H158 0.96, Si71 1.69", "H157": "O135 0.99"}, "bader_charges_e": {"Si71": 3.19, "O134": -1.25, "O135": -1.21, "O156": -1.41, "H157": 0.64}, "gap_eV": {"r²SCAN+rVV10": 3.87, "HSE06-D3(BJ)": 4.83}, "dipole_e_Å": 0.23}, {"state": "the path's end", "is": "a minimum", "energy_eV": -0.47, "lengths_Å": {"H157–O135": 0.98, "O156–Si71": 1.66, "O156–H157": 1.82, "O134–Si71": 4.72}, "bonded_neighbours_Å": {"Si71": "O156 1.66, N66 1.74, N70 1.77, N58 1.78", "O134": "C133 1.21", "O135": "H157 0.98, C133 1.34", "O156": "H158 0.97, Si71 1.66", "H157": "O135 0.98"}, "bader_charges_e": {"Si71": 3.21, "O134": -1.25, "O135": -1.21, "O156": -1.41, "H157": 0.63}, "gap_eV": {"r²SCAN+rVV10": 3.91, "HSE06-D3(BJ)": 4.76}, "dipole_e_Å": 0.22}, {"state": "the surface after the step", "is": "a minimum", "lengths_Å": {"O156–Si71": 1.64}, "bonded_neighbours_Å": {"Si71": "O156 1.64, N66 1.75, N70 1.78, N58 1.79", "O156": "H158 0.96, Si71 1.64"}, "bader_charges_e": {"Si71": 3.21, "O156": -1.43}, "gap_eV": {"r²SCAN+rVV10": 3.93, "HSE06-D3(BJ)": 4.76}, "band_edges_from_the_vacuum_eV": {"r²SCAN+rVV10": {"highest_filled": -4.86, "lowest_empty": -0.92}, "HSE06-D3(BJ)": {"highest_filled": -5.49, "lowest_empty": -0.73}}, "dipole_e_Å": 0.27}, {"state": "the leaving gas", "is": "a molecule of C₄H₈O₂", "lengths_Å": {"H157–O135": 0.97}, "bonded_neighbours_Å": {"O134": "C133 1.20", "O135": "H157 0.97, C133 1.36", "H157": "O135 0.97"}, "bader_charges_e": {"O134": -1.23, "O135": -1.15, "H157": 0.59}, "homo_lumo_gap_eV": {"r²SCAN+rVV10": 6.03, "HSE06-D3(BJ)": 7.2}}], "positions_Å": {"saddle 1": "N58 -0.23 1.40 12.24; N66 2.15 2.66 12.55; N70 2.36 -0.08 13.34; Si71 1.27 1.33 13.39; C130 -1.10 0.24 18.72; C131 -0.93 -0.89 17.71; C132 -0.95 -0.40 16.27; C133 0.29 0.31 15.83; O134 0.16 0.88 14.65; O135 1.32 0.35 16.51; H136 -1.09 -0.14 19.75; H137 -0.30 0.97 18.62; H138 -2.05 0.75 18.56; H139 -1.72 -1.63 17.83; H140 0.02 -1.41 17.90; H141 -1.06 -1.23 15.57; H142 -1.81 0.25 16.07; O156 2.26 2.10 15.01; H157 2.14 1.38 15.73; H158 3.19 2.16 14.77", "the surface after the step": "N58 -0.23 1.37 12.25; N66 2.22 2.71 12.57; N70 2.35 -0.02 13.31; Si71 1.28 1.39 13.22; O156 0.84 1.71 14.77; H158 1.41 1.24 15.38"}, "notes_on_the_results": {"doubts": ["Its top has no imaginary vibration among the atoms that were moved, so it's very flat, or needs more of the face to move.", "The path's start lies 0.51 eV above the adsorbed complex. No path up to it was converged, so a higher saddle may lie there.", "Another proposed path, which might be lower, came to nothing in DFT. The path has a hump, at which no saddle was found."]}}], "rates": {"about": "Rates are by transition-state theory, from each named method's energies on r²SCAN+rVV10's structures, with a value for each temperature. The spread is the range of the methods' logarithms. rev-vdW-DF2 and optB88-vdW are close kin, so their agreement shows little. Gases are ideal, with their translation, rigid rotation, symmetry number and spin. Calculated vibrations are r²SCAN+rVV10's harmonic ones, of the whole molecule and of the surface's light atoms that it engages. A small imaginary one counts as real, and any under 50 cm⁻¹ is raised to that. Every site is taken to cover 0.2 nm², to match the calculated one, to ignore its neighbours and to trap each molecule that strikes it while it's empty. Desorption follows from that by detailed balance. “At once” marks a constant over kT/h, about 10¹³ s⁻¹, where this theory fails and no spread is given. A reaction's rate is how fast an unreacted site is converted for good, if that were its only reaction. A layer's group that leaves as a molecule counts as lost only once it's in the gas. The rate includes the wait for a molecule, so it can't exceed the collisions, and methods that all reach that limit may still differ on the barrier. Tunnelling, other conformers and a weakly bound molecule's free gliding are left out, so the spread isn't the whole error. These are single steps on an ideal face, and not rates of growth. Where a top has no imaginary vibration, its softest one is taken as the reaction's.", "celsius": [150, 250, 350, 450], "gas_pressure_Pa": 10, "log10_collisions_with_a_site_per_second": [4.8, 4.7, 4.7, 4.7], "the_whole_molecule": {"vibrations": "calculated", "entropy_of_adsorption_J_per_mol_K_at_250_C_and_1_bar": -142, "desorption": {"log10_prefactor_per_second_at_250_C": 15.9, "arrhenius_activation_energy_eV_at_250_C": {"r²SCAN+rVV10": 0.59, "rev-vdW-DF2": 0.5, "optB88-vdW": 0.52, "HSE06-D3(BJ)": 0.54, "ωB97M-V": 0.51}, "log10_rate_constant_per_second": {"r²SCAN+rVV10": [8.9, 10.3, 11.2, 11.8], "rev-vdW-DF2": [10.0, 11.1, 11.9, 12.4], "optB88-vdW": [9.7, 10.9, 11.7, 12.3], "HSE06-D3(BJ)": [9.5, 10.7, 11.5, 12.1], "ωB97M-V": [9.8, 11.0, 11.7, 12.3], "spread": [1.1, 0.8, 0.7, 0.6]}}, "log10_share_of_sites_taken_if_it_did_not_react": {"r²SCAN+rVV10": [-4.1, -5.5, -6.5, -7.1], "rev-vdW-DF2": [-5.2, -6.4, -7.2, -7.7], "optB88-vdW": [-4.9, -6.2, -7.0, -7.6], "HSE06-D3(BJ)": [-4.7, -6.0, -6.8, -7.4], "ωB97M-V": [-5.0, -6.2, -7.0, -7.6], "spread": [1.1, 0.9, 0.7, 0.6]}}, "reactions": [{"equation": "C₄H₇O₂* + H₂O → nPrCOOH + OH*", "vibrations": "calculated", "over_its_transition_state_from_the_bound_molecule": {"log10_prefactor_per_second_at_250_C": 11.6, "arrhenius_activation_energy_eV_at_250_C": {"r²SCAN+rVV10": 0.91, "rev-vdW-DF2": 0.84, "optB88-vdW": 0.88, "HSE06-D3(BJ)": 0.93, "ωB97M-V": 0.98}, "log10_rate_constant_per_second": {"r²SCAN+rVV10": [0.7, 2.8, 4.2, 5.2], "rev-vdW-DF2": [1.5, 3.5, 4.8, 5.7], "optB88-vdW": [1.1, 3.1, 4.5, 5.4], "HSE06-D3(BJ)": [0.5, 2.6, 4.1, 5.1], "ωB97M-V": [-0.1, 2.2, 3.7, 4.8], "spread": [1.6, 1.3, 1.1, 0.9]}}, "log10_reverse_rate_constant_per_second": {"r²SCAN+rVV10": [3.2, 4.8, 5.8, 6.5], "rev-vdW-DF2": [3.4, 4.9, 5.9, 6.6], "optB88-vdW": [3.3, 4.8, 5.8, 6.6], "HSE06-D3(BJ)": [2.4, 4.1, 5.2, 6.1], "ωB97M-V": [3.1, 4.6, 5.7, 6.5], "spread": [1.0, 0.8, 0.7, 0.5]}, "desorption_of_its_by_product": {"log10_prefactor_per_second_at_250_C": 17.6, "arrhenius_activation_energy_eV_at_250_C": {"r²SCAN+rVV10": 0.5, "optB88-vdW": 0.66, "ωB97M-V": 0.53}, "log10_rate_constant_per_second": {"r²SCAN+rVV10": [11.5, 12.7, "at once", "at once"], "rev-vdW-DF2": [12.6, "at once", "at once", "at once"], "optB88-vdW": [9.7, 11.3, 12.3, 13.0], "HSE06-D3(BJ)": [12.0, "at once", "at once", "at once"], "ωB97M-V": [11.2, 12.4, "at once", "at once"], "spread": [2.9, null, null, null]}}, "log10_chance_that_a_colliding_molecule_reacts_before_it_leaves": {"r²SCAN+rVV10": [-8.2, -7.4, -6.9, -6.6], "rev-vdW-DF2": [-8.4, -7.6, -7.1, -6.7], "optB88-vdW": [-8.6, -7.8, -7.2, -6.8], "HSE06-D3(BJ)": [-8.9, -8.1, -7.4, -7.0], "ωB97M-V": [-9.8, -8.8, -8.1, -7.5], "spread": [1.6, 1.4, 1.2, 0.9]}, "log10_rate_per_site_per_second": {"r²SCAN+rVV10": [-3.4, -2.7, -2.2, -1.9], "rev-vdW-DF2": [-3.6, -2.9, -2.4, -2.0], "optB88-vdW": [-3.8, -3.1, -2.5, -2.1], "HSE06-D3(BJ)": [-4.1, -3.3, -2.8, -2.3], "ωB97M-V": [-5.0, -4.1, -3.4, -2.9], "spread": [1.6, 1.4, 1.2, 1.0]}}]}, "notes_on_the_results": {"doubts": ["The layer is crowded, in that its weakest molecule gains 0.3 eV less than a lone one in r²SCAN+rVV10. Any one molecule's loss can relieve that, so a fast loss may only thin the layer."]}, "run_times": ["r²SCAN+rVV10 relaxation, with the learned potential PET-MAD choosing the steps, 6 runs (144 to 158 atoms): 52 to 574 s each on 16 vCPUs (AMD EPYC, Intel Xeon).", "r²SCAN+rVV10 single point, with a search for lower electronic states, 11 runs (144 to 158 atoms): 56 to 221 s each on 16 vCPUs (AMD EPYC, Intel Xeon).", "r²SCAN+rVV10 relaxation of a molecule in the DFT code, with the learned potential PET-MAD choosing the steps, 2 runs (3 to 14 atoms): 14 to 141 s each on 8 vCPUs (AMD EPYC, Intel Xeon).", "r²SCAN+rVV10 single point of a molecule in the DFT code, with a search for lower electronic states, 2 runs (3 to 14 atoms): 15 to 101 s each on 8 vCPUs (AMD EPYC, Intel Xeon).", "search for the step's paths with the learned potential PET-MAD and D3(BJ) (158 atoms): 6,029 s on 32 vCPUs (Intel Xeon).", "r²SCAN+rVV10 search for saddles and their ends in the DFT code, with the learned potential PET-MAD choosing the steps (158 atoms): 7,792 s on 16 vCPUs (Intel Xeon).", "anneals by molecular dynamics, and relaxations with a learned potential, and not DFT (144 atoms): 64 s on one shared H100.", "rev-vdW-DF2 single point of a molecule in the DFT code, with a search for lower electronic states, 2 runs (3 to 14 atoms): 9 to 84 s each on 8 vCPUs (AMD EPYC, Intel Xeon).", "optB88-vdW single point of a molecule in the DFT code, with a search for lower electronic states, 2 runs (3 to 14 atoms): 16 to 33 s each on 8 vCPUs (AMD EPYC, Intel Xeon).", "HSE06-D3(BJ) single point of a molecule in the DFT code, with a search for lower electronic states, 2 runs (3 to 14 atoms): 10 to 119 s each on 8 vCPUs (AMD EPYC, Intel Xeon).", "ωB97M-V single point of a molecule in the DFT code, with a search for lower electronic states, 2 runs (3 to 14 atoms): 44 to 290 s each on 8 vCPUs (AMD EPYC, Intel Xeon).", "rev-vdW-DF2 single point, with a search for lower electronic states (155 atoms): 32 s on 16 vCPUs (AMD EPYC).", "optB88-vdW single point, with a search for lower electronic states (155 atoms): 44 s on 16 vCPUs (AMD EPYC).", "HSE06-D3(BJ) single point, with a search for lower electronic states (155 atoms): 405 s on 16 vCPUs (Intel Xeon).", "ωB97M-V single point, with a search for lower electronic states (155 atoms): 649 s on 16 vCPUs (AMD EPYC).", "rev-vdW-DF2 single points on 5 structures in the DFT code, with a search for lower electronic states (158 atoms): 189 s on 16 vCPUs (AMD EPYC).", "optB88-vdW single points on 5 structures in the DFT code, with a search for lower electronic states (158 atoms): 475 s on 16 vCPUs (Intel Xeon).", "HSE06-D3(BJ) single points on 5 structures in the DFT code, with a search for lower electronic states (158 atoms): 2,107 s on 16 vCPUs (Intel Xeon).", "ωB97M-V single points on 5 structures in the DFT code, with a search for lower electronic states (158 atoms): 5,942 s on 16 vCPUs (Intel Xeon).", "r²SCAN+rVV10 force constants by finite differences in the DFT code, 8 runs (144 to 158 atoms): 296 to 1,166 s each on 16 vCPUs (AMD EPYC, Intel Xeon).", "r²SCAN+rVV10 force constants by finite differences in the DFT code, 2 runs (3 to 14 atoms): 57 to 1,169 s each on 8 vCPUs (AMD EPYC, Intel Xeon)."]}